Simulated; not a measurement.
{"formula": "Co2ZnIn5", "space_group": "P4_2/m", "property": "orbital make-up of the electronic states", "method": {"name": "r²SCAN, with Löwdin's projections of the states", "program": "our DFT code", "known_error": "In our tests on 61 crystals, our DFT code and VASP agreed within 0.05 eV on a centre and 1 point on a share nine times in ten, but another choice of orbitals often changes a share by 10 to 60% of itself, and typically moves a centre by 0.1 eV, or by 0.3 for an early metal's d and 0.7 for a metal's p."}, "notes": ["Our DFT code projects the states on free atoms' orbitals, made orthogonal by Löwdin's method, and our own script averages over energy, so counts and shares are approximate.", "A shell's centre is the mean energy of the middle 80% of its filled states, over all its element's atoms, and its marks are the means around their 10% and 90% points. Its count includes its share of the bonds, so a formally empty shell has one too.", "In our tests against measurement (in arXiv:1505.05245 and arXiv:2007.11150), r²SCAN put the d states of Zn and Cd 1.6 to 3.2 eV too high.", "Energies are from the Fermi level, and states are counted down to −12 eV, or −17 for Zn 3d, In 5s and In 5p. A shell may have gaps between its marks, so its centre is a mean and needn't be a level. Weight in a distant band can pull a mark far out, and the centre too.", "Densities of states are of both spins, and are converged to about 5%, except beside narrow peaks and in dips. Those at the Fermi level are averaged over about 0.1 eV, so beside a steep edge they take in its tail.", "The rest of the states lies in shells that aren't named, such as most elements' outer s, or in no orbital, as between the atoms. Most metals' empty p shells aren't projected on, so their neighbours' counts and shares take in part of that weight.", "These states are calculated without spin–orbit coupling, which would split In 5p.", "The remaining notes are on the crystal's structure and ground state.", "r²SCAN can give a metal moments that are too large, or that the real one lacks, and can choose the wrong order."], "structure": {"cell": {"a": 6.693, "c": 7}, "sites": [["Co", "4j", 0.1509, 0.3481, 0], ["Zn", "2a", 0, 0, 0], ["In", "2b", 0.5, 0.5, 0], ["In", "8k", 0.1459, 0.6728, 0.2396]], "relaxed_in": "r²SCAN", "starting_structure": "a calculated one from the Open Quantum Materials Database"}, "values": {"filled_shells": {"Co 3d": {"electrons_per_atom": 8.0, "centre_eV": -1.75, "lower_mark_eV": -3.1, "upper_mark_eV": -0.8}, "Zn 3d": {"electrons_per_atom": 10.0, "centre_eV": -7.65, "lower_mark_eV": -7.8, "upper_mark_eV": -7.4}, "In 5s": {"electrons_per_atom": 1.2, "centre_eV": -5.72, "lower_mark_eV": -9.1, "upper_mark_eV": -2.4}, "In 5p": {"electrons_per_atom": 2.1, "centre_eV": -3.65, "lower_mark_eV": -8.0, "upper_mark_eV": -0.9}}, "states_at_the_fermi_level_per_eV_per_atom": 0.095, "mean_states_per_eV_per_atom_in_ranges_from_the_fermi_level": {"−1.5 to 0 eV": 0.74, "−0.3 to 0 eV": 0.13, "0 to 0.3 eV": 0.32, "0 to 1.5 eV": 0.43}, "shares_at_the_fermi_level_percent": {"In 5p": 46, "Co 3d": 39, "In 5s": 10, "the rest": 5}, "states_at_the_fermi_level_per_eV_per_atom_of_its_element": {"Co 3d": 0.15, "Zn 3d": 0.002, "In 5s": 0.015, "In 5p": 0.07}}, "ground_state": {"method": "r²SCAN", "program": "our DFT code", "energy_above_hull_meV_per_atom": 0, "magnetic_order": "ferromagnetic"}, "notes_on_the_results": {"notes": ["Within 1.5 eV of the Fermi level the density of states, per eV and atom and averaged over about 0.1 eV, is highest (1.60) at −1.20 eV. It stays above half of that from −2.48 to −0.93 eV, which reaches beyond those 1.5 eV. Within 1.5 eV of the Fermi level it is lowest (0.095) at the Fermi level."]}, "run_times": {"this_property": ["Our DFT code, r²SCAN single point with density of states (16 atoms, 180 k-points, 10×10×10 k-mesh for the density of states, spin-polarised): 1.8 min on 16 vCPUs (AMD EPYC)."]}}